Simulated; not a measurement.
{"formula": "Li2SrCaBi2", "space_group": "P-3m1", "property": "effective masses", "method": {"name": "r²SCAN+rVV10 without spin–orbit coupling or phonons, as the bare bands' conductivity masses, averaged over each edge's carriers at 300 K", "program": "The DFT code and BoltzTraP2 26.3.1", "known_error": "In our tests on two lead chalcogenides, of whose gaps spin–orbit coupling takes much, masses without it were about four times the measured ones or more."}, "notes": ["A carrier's mass is the harmonic mean over directions.", "The distance to the next band is the least at one k-point, among the states within 0.1 eV of the edge.", "The remaining notes are on the crystal's structure and ground state.", "Without spin–orbit coupling, the gap in r²SCAN+rVV10 of a compound of Pb, Bi or Po can be far wider than the real one, as it is in PbTe and Bi₂Te₃.", "With spin–orbit coupling a gap in r²SCAN+rVV10 is usually too narrow, so it needn't be nearer the real one than the gap without."], "caution": "Some of these results are doubtful; see the notes after them.", "values": {"electron_mass_mₑ": 0.39, "electron_masses_by_direction_mₑ": {"in the ab plane": 0.3, "along c": 0.87}, "electron_density_of_states_mass_mₑ": 1.2, "effective_density_of_conduction_states_at_300_K_per_cm3": 3.2e+19, "conduction_bottom_at": "M", "distance_to_the_next_conduction_band_eV": 1.01, "hole_mass_mₑ": 0.18, "hole_masses_by_direction_mₑ": {"in the ab plane": 0.57, "along c": 0.076}, "hole_density_of_states_mass_mₑ": 0.27, "effective_density_of_valence_states_at_300_K_per_cm3": 3.5e+18, "valence_top_at": "Γ", "distance_to_the_next_valence_band_eV": 0.29}, "structure": {"cell": {"a": 4.838, "c": 8.058}, "sites": [["Li", "2d", "1/3", "2/3", 0.3076], ["Sr", "1a", 0, 0, 0], ["Ca", "1b", 0, 0, 0.5], ["Bi", "2d", "1/3", "2/3", 0.7346]], "relaxed_in": "r²SCAN+rVV10", "starting_structure": "a calculated one from the Alexandria database"}, "ground_state": {"method": "r²SCAN+rVV10", "program": "dft", "energy_above_hull_meV_per_atom": 12, "magnetic_order": "none"}, "notes_on_the_results": {"notes": ["Spin–orbit coupling, which is left out, takes much of HSE06's gap, so the real masses may be far from these, and even several times lighter."]}, "run_times": {"this_property": ["r²SCAN+rVV10 single point with band energies (6 atoms, 196 k-points, bands at 44 k-points): 11 s on 4 vCPUs (Intel Xeon).", "r²SCAN+rVV10 single point with band energies, 5 runs (6 atoms, 196 k-points): from 6 s (bands at 159 k-points) to 12 s (bands at 320 k-points) on 16 vCPUs, summing to 45 s.", "BoltzTraP2, band interpolation and Boltzmann transport (6 atoms, 4 bands, 674 irreducible k-points): 29 s on 4 vCPUs (AMD EPYC).", "Together these used 15 vCPU-minutes."]}}